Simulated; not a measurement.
{"formula": "Y4NiIn", "space_group": "F-43m", "property": "electric field gradients and quadrupole couplings", "method": {"name": "r²SCAN", "program": "our DFT code", "known_error": "In our tests on 74 crystals, 83 quadrupole couplings of various elements lay typically 10% from the measured ones, and within 25% four times in five, though small ones can be far off."}, "notes": ["The gradients are for atoms at rest. Vzz is the tensor's principal value of largest size. A coupling is the size of eQVzz/h, for the isotope's tabulated quadrupole moment Q (Stone, IAEA, INDC(NDS)-0833, 2021). A site's number counts its element's sites in the structure's order.", "Spin–orbit coupling is left out, which can move the gradients at and beside In. In our tests it moved some heavy elements' by next to nothing, and Bi's in Bi₂Se₃ by over half.", "The gradient at Ni is less sure than the known error says. In our repeats of gradients over 0.3 × 10²¹ V/m² that passed our other checks, our DFT code's and VASP's sizes differed by over a quarter at 17 of 48 sites of Ni and 12 of 44 of Ir, against 4% of all others."], "caution": "Some of these results are doubtful; see the notes after them.", "structure": {"cell": {"a": 13.604}, "sites": [["Y", "16e", 0.0984, 0.0984, 0.0984], ["Y", "24f", 0.3114, 0, 0], ["Y", "24g", 0.5613, 0.25, 0.25], ["Ni", "16e", 0.8924, 0.8924, 0.8924], ["In", "16e", 0.3327, 0.3327, 0.3327]], "relaxed_in": "r²SCAN", "starting_structure": "a calculated one from the Alexandria database"}, "values": {"sites": {"Y1": {"Vzz_1e21_V_per_m2": 0.01}, "Y2": {"Vzz_1e21_V_per_m2": 2.73, "asymmetry": 0.08}, "Y3": {"Vzz_1e21_V_per_m2": -4.56, "asymmetry": 0.23}, "Ni": {"Vzz_1e21_V_per_m2": 6.42, "asymmetry": 0.0, "isotope": "61Ni", "quadrupole_coupling_size_MHz": 25.2, "highest_NQR_line_MHz": 12.6}, "In": {"Vzz_1e21_V_per_m2": 11.0, "asymmetry": 0.0, "Vzz_axis": "along ⟨111⟩", "isotope": "115In", "quadrupole_coupling_size_MHz": 206, "highest_NQR_line_MHz": 34.3}}}, "ground_state": {"method": "r²SCAN", "program": "our DFT code", "energy_above_hull_meV_per_atom": 13, "magnetic_order": "none"}, "notes_on_the_results": {"notes": ["Among the atoms of In, Vzz lies along 4 different directions.", "By Löwdin's projections, In's p orbital along the axis of Vzz holds 0.73 electrons, and the two across it 0.93 each on average. These counts move charge from anions to cations, so they compare only between sites with like neighbours, and to about 0.03 electron. In our tests such counts followed large changes of a gradient, but not always those of about 10%.", "At Y1, Y2, Y3 and Ni, a coarser mesh of k-points may change the gradient by up to a quarter, or by 0.04 × 10²¹ V/m² where it is small.", "At Y1 the asymmetry comes out as 0.00. Only Vzz is given as a value, and it shows only that the gradient is near zero, since in a metal so small a one may be mostly the k-mesh's noise."]}, "run_times": {"this_property": ["Our DFT code, r²SCAN single point with electric field gradients (24 atoms, 7×7×7 k-mesh): 45 s on 16 vCPUs (Intel Xeon).", "Our DFT code, r²SCAN single point with electric field gradients (24 atoms, 5×5×5 k-mesh): 84 s on 4 vCPUs (Intel Xeon).", "Our DFT code, r²SCAN single point (24 atoms, 5×5×5 k-mesh): 1.9 min on 4 vCPUs (Intel Xeon).", "Together these used 25 vCPU-minutes."]}}